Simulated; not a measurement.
{"title": "Infrared bands before and after a step. Later ligand exchange, on hydroxylated monoclinic HfO₂(001), with 7.6 bridging OH per nm²: first HfCl₄ binds at O–H and loses Cl as HCl; and in this step the grafted group loses Cl as HCl to another O–H", "sort": "later ligand exchange", "process": "Steps of this sort occur in a precursor's half-cycle of atomic layer deposition. These molecules and this surface are one of many combinations that were calculated for comparison, and need not be a working process.", "equation": "O–H* + O–HfCl₃* → (O)₂HfCl₂* + HCl", "notation": "A star marks what is bound to the surface. The atoms before a grafted atom count the surface's hydrogens that its ligands have taken, and it may be bonded to more.", "surface": "hydroxylated monoclinic HfO₂(001), with 7.6 bridging OH per nm², carrying the product of O–H* + HfCl₄ → O–HfCl₃* + HCl. Its Hf atom is bonded to two O and one OH of the face's own. Beyond those equations, a proton has moved between the face's own groups, making an OH bonded to two Hf", "molecules": ["HfCl₄, hafnium tetrachloride", "HCl, hydrogen chloride"], "series": [{"series": "on several surfaces: first HfCl₄ binds at X–H and loses Cl as HCl; and in this step the grafted group loses Cl as HCl to another X–H", "what_changes": "the surface", "here": "hydroxylated monoclinic HfO₂(001), with 7.6 bridging OH per nm²"}, {"series": "on hydroxylated monoclinic HfO₂(001), with 7.6 bridging OH per nm²: first MCl₄ binds at O–H and loses Cl as HCl; and in this step the grafted group loses Cl as HCl to another O–H", "what_changes": "the central atom M", "here": "Hf"}, {"series": "on hydroxylated monoclinic HfO₂(001), with 7.6 bridging OH per nm²: first HfL₄ binds at O–H and loses L as HL; and in this step the grafted group loses L as HL to another O–H", "what_changes": "the ligand L", "here": "Cl"}, {"series": "on hydroxylated monoclinic HfO₂(001), with 7.6 bridging OH per nm²: HfCl₄ loses one Cl after another, the first as it arrives from the gas", "what_changes": "the number of ligands already lost", "here": 1}], "method": {"structures": "The slab was cut from the bulk crystal, with 4 trilayers, of which the lowest is held. Water was split on it, at places that were sought with the learned potential PET-MAD and ranked in r²SCAN+rVV10. Its back has the same ending, which is held too. The cell has r²SCAN+rVV10's own lattice constants. A learned potential (or in a few steps a rule) proposed the step's product, and r²SCAN+rVV10 in our DFT code relaxed it and the surface before the step. Lower forms may exist. The periodic cell is 10.18 by 10.37 Å at 90°, with about 10 Å of vacuum along z. For this record each method relaxed all but the 36 held atoms again, in that same cell, by our quasi-Newton optimiser on VASP's forces, to 0.015 eV/Å unless a doubt says otherwise.", "dft": "Plane-wave PAW DFT in VASP 6.6.1, with a cutoff of 520 eV, the Γ point alone, Gaussian smearing of 0.01 eV, a dipole correction, and no spin unless a note says so. A value is r²SCAN+rVV10's unless it names another method.", "vibrations": "Each method's force constants are from central differences of its forces, at ±0.03 Å, or ±0.015 Å for an H on C, N, O, F or another H. Only the atoms whose positions are listed move: the added and the reacting groups, some other groups whose bond to H the step stretches, shortens or turns, and some of the atoms that hold them. The others are held in place, and atoms that a translation of the slab relates share their constants.", "bands": "A band gathers nearby modes with one assignment, and gives their summed intensity and their mean wavenumber, weighted by the intensities of r²SCAN+rVV10's modes. Another method's modes, and those with every moving H replaced by D, are matched by overlap, and left out where that is poor. Modes under 300 cm⁻¹ aren't given, nor the slab's own, nor most that are dark because like groups move out of phase. A band's coupling is the kinetic energy that the held neighbours would have as free masses, as a share of its own. It's stated from 4%, where the band is less sure, and the band is left out from 8%, or from 30% for a ligand's own motion. Some that are given still lie among the slab's own phonons, and would mix with them.", "assignments": "Our code makes the assignments, by each bond's share of the potential energy and the bends' kinetic energies. Shares are rough for bends, and for bonds in a ring or a bridge, so a name with a share under half is unsure too. “On” lists a group's bonded neighbours, and a dash says nothing of a bond's order. Symmetric and antisymmetric compare a bridge's bonds to like atoms, and otherwise the like bonds of the atom that is named first. A skeletal bend changes the directions of the named atom's bonds to heavy atoms. Its share is scaled down above 1100 cm⁻¹, where such motion is mostly recoil. A group is called hydrogen-bonded if its H points towards a C, N, O or F within 2.2 Å, and weakly so within 2.6 Å. Those limits are 2.3 and 2.9 Å for a heavier chalcogen or halogen, and 1.8 and 2.05 Å for a hydride. A force constant is the Cartesian one between the bond's two atoms, along the bond, and not a valence one.", "intensities": "An intensity is the usual double-harmonic one, per mole of cells, for only the named directions of the field. The normal one is from the slope of the whole cell's dipole, so it includes the slab's screening, and is that for a field in the vacuum. That slope is found from the forces in fields of ±0.1 V/Å in PBEsol, and otherwise from the displacements. The in-plane one sums both directions, from PBEsol's Born charges by perturbation theory, with no dipole correction. These are rough on so few k-points, and what their sum misses zero by is taken off the slab's own heavy atoms.", "anharmonicity": "“With anharmonicity” is an estimate for stretches of H, which takes each bond as a Morse oscillator whose exponent is from DFT's forces at ±0.06 Å, with one exponent for all of a carbon's H. It's rough for hydrogen-bonded groups."}, "known_errors": ["Against 27 measured bands of groups on oxides and nitrides, mostly as powders or films, r²SCAN+rVV10's wavenumbers (with anharmonicity for stretches of H, and otherwise harmonic) are a median 1.5% off, or 27 cm⁻¹, with 11 too high. 25 are within 6%, and the worst is 9% off. Of 24 differences of 20 cm⁻¹ or more between like bands, 19 have the right sign, and their median error is 60%. 2 more measured bands couldn't be matched with a calculated one. 1 hadn't finished, and couldn't turn the verdict. That missed our marks, which were a median of 2.5%, nine in ten within 6%, four signs in five, and differences to 50%.", "Intensities weren't checked on surfaces. In 21 measured bands of 8 small gases, r²SCAN+rVV10's are a median 18% off, and lie between 0.7 and 1.6 times the measured ones, which are themselves unsure by 10 to 20%.", "The former's intensities of over 10 km/mol changed by a median of under 1% (at most 87%).", "The former's intensities of over 10 km/mol changed by a median 3% (at most 25%).", "Wavenumbers are unscaled, and are for this one structure at rest, with its periodic images moving in phase. Overtones, Fermi resonances, line widths, temperature, other conformers and sites, and coupling to groups that are held are all left out."], "before_the_step": {"moving_atoms": "Hf₅H₅O₇Cl₃", "modes_given": "18 of 60", "bands": [{"assignment": "O–H stretch of OH on two Hf", "at": "O115", "modes": 1, "harmonic_per_cm": {"r²SCAN+rVV10": 3823, "rev-vdW-DF2": 3699, "PBEsol": 3726}, "with_anharmonicity_per_cm": 3636, "harmonic_with_D_per_cm": 2784, "bond_Å": {"r²SCAN+rVV10": 0.961, "rev-vdW-DF2": 0.971, "PBEsol": 0.97}, "force_constant_eV_per_Å2": 50.1}, {"assignment": "O–H stretch of weakly hydrogen-bonded OH on two Hf", "at": "O113", "modes": 1, "harmonic_per_cm": {"r²SCAN+rVV10": 3731, "rev-vdW-DF2": 3604, "PBEsol": 3583}, "with_anharmonicity_per_cm": 3533, "harmonic_with_D_per_cm": 2716, "bond_Å": {"r²SCAN+rVV10": 0.965, "rev-vdW-DF2": 0.976, "PBEsol": 0.978}, "force_constant_eV_per_Å2": 47.6, "hydrogen_bond": "2.62 Å from H to Cl"}, {"assignment": "O–H stretch of OH on three Hf", "at": "O112", "modes": 1, "harmonic_per_cm": {"r²SCAN+rVV10": 3714, "rev-vdW-DF2": 3585, "PBEsol": 3496}, "with_anharmonicity_per_cm": 3522, "harmonic_with_D_per_cm": 2703, "normal_intensity_km_per_mol": {"r²SCAN+rVV10": 0.9, "rev-vdW-DF2": 0.6, "PBEsol": 0.1}, "bond_Å": {"r²SCAN+rVV10": 0.967, "rev-vdW-DF2": 0.978, "PBEsol": 0.984}, "force_constant_eV_per_Å2": 46.6}, {"assignment": "O–H stretch of hydrogen-bonded OH on two Hf", "at": "O101", "modes": 1, "harmonic_per_cm": {"r²SCAN+rVV10": 3553, "rev-vdW-DF2": 3405, "PBEsol": 3394}, "with_anharmonicity_per_cm": 3341, "harmonic_with_D_per_cm": 2585, "bond_Å": {"r²SCAN+rVV10": 0.975, "rev-vdW-DF2": 0.987, "PBEsol": 0.989}, "force_constant_eV_per_Å2": 43.1, "hydrogen_bond": "2.10 Å from H to O"}, {"assignment": "O–H stretch of hydrogen-bonded OH on two Hf", "at": "O107", "modes": 1, "harmonic_per_cm": {"r²SCAN+rVV10": 3154, "rev-vdW-DF2": 3000, "PBEsol": 2739}, "with_anharmonicity_per_cm": 2857, "harmonic_with_D_per_cm": 2299, "normal_intensity_km_per_mol": {"r²SCAN+rVV10": 0.2, "rev-vdW-DF2": 0.3, "PBEsol": 0.8}, "bond_Å": {"r²SCAN+rVV10": 0.994, "rev-vdW-DF2": 1.008, "PBEsol": 1.025}, "force_constant_eV_per_Å2": 34.5, "hydrogen_bond": "1.73 Å from H to O"}, {"assignment": "bend of OH on two Hf", "at": "O107", "modes": 1, "harmonic_per_cm": {"r²SCAN+rVV10": 1127, "rev-vdW-DF2": 1111, "PBEsol": 1158}, "harmonic_with_D_per_cm": 814, "normal_intensity_km_per_mol": {"r²SCAN+rVV10": 0.0, "rev-vdW-DF2": 0.0, "PBEsol": 0.0}}, {"assignment": "bend of OH on two Hf", "at": "O101", "modes": 1, "harmonic_per_cm": {"r²SCAN+rVV10": 1055, "rev-vdW-DF2": 1035, "PBEsol": 1018}, "harmonic_with_D_per_cm": 768, "normal_intensity_km_per_mol": {"r²SCAN+rVV10": 0.7, "rev-vdW-DF2": 0.7, "PBEsol": 0.8}}, {"assignment": "bend of OH on three Hf", "at": "O112", "modes": 1, "harmonic_per_cm": {"r²SCAN+rVV10": 798, "rev-vdW-DF2": 792, "PBEsol": 807}}, {"assignment": "bend of OH on two Hf", "at": "O107 O113 O115", "modes": 3, "harmonic_per_cm": {"r²SCAN+rVV10": 753, "rev-vdW-DF2": 737, "PBEsol": 748}, "range_per_cm": [750, 761]}, {"assignment": "antisymmetric Hf–O stretch of O on three Hf", "at": "O103 O108", "share_percent": 27, "mixed_with": "skeletal bend at Hf on six O (24%); skeletal bend at Hf on seven O (18%)", "modes": 1, "harmonic_per_cm": {"r²SCAN+rVV10": 639, "rev-vdW-DF2": 619, "PBEsol": 626}, "harmonic_with_D_per_cm": 651, "bond_Å": {"r²SCAN+rVV10": 2.096, "rev-vdW-DF2": 2.108, "PBEsol": 2.097}, "force_constant_eV_per_Å2": 5.5}, {"assignment": "bend of OH on three Hf", "at": "O112", "share_percent": 40, "mixed_with": "bend of OH on two Hf (39%)", "coupling_percent": 5, "modes": 1, "harmonic_per_cm": {"r²SCAN+rVV10": 611, "rev-vdW-DF2": 594, "PBEsol": 616}}, {"assignment": "antisymmetric Hf–O stretch of O on three Hf", "at": "O103 O108", "share_percent": 32, "mixed_with": "skeletal bend at Hf on three Cl and three O (27%)", "coupling_percent": 8, "modes": 1, "harmonic_per_cm": {"r²SCAN+rVV10": 597, "rev-vdW-DF2": 584, "PBEsol": 583}, "bond_Å": {"r²SCAN+rVV10": 2.09, "rev-vdW-DF2": 2.094, "PBEsol": 2.087}, "force_constant_eV_per_Å2": 5.2}, {"assignment": "Hf–O stretch of OH on three Hf", "at": "O112", "share_percent": 29, "mixed_with": "symmetric Hf–O stretch of OH on two Hf (19%)", "coupling_percent": 7, "modes": 1, "harmonic_per_cm": {"r²SCAN+rVV10": 509, "rev-vdW-DF2": 494, "PBEsol": 493}, "normal_intensity_km_per_mol": {"r²SCAN+rVV10": 1.0, "rev-vdW-DF2": 0.0, "PBEsol": 0.0}, "bond_Å": {"r²SCAN+rVV10": 2.122, "rev-vdW-DF2": 2.133, "PBEsol": 2.118}, "force_constant_eV_per_Å2": 7.4}, {"assignment": "Hf–O stretch of OH on three Hf", "at": "O112", "share_percent": 69, "coupling_percent": 7, "modes": 1, "harmonic_per_cm": {"r²SCAN+rVV10": 413, "rev-vdW-DF2": 401, "PBEsol": 392}, "harmonic_with_D_per_cm": 384, "bond_Å": {"r²SCAN+rVV10": 2.225, "rev-vdW-DF2": 2.234, "PBEsol": 2.227}, "force_constant_eV_per_Å2": 3.5}, {"assignment": "Hf–Cl stretch of Cl on Hf", "at": "Cl123", "modes": 1, "harmonic_per_cm": {"r²SCAN+rVV10": 345, "rev-vdW-DF2": 337, "PBEsol": 343}, "harmonic_with_D_per_cm": 345, "bond_Å": {"r²SCAN+rVV10": 2.376, "rev-vdW-DF2": 2.38, "PBEsol": 2.365}, "force_constant_eV_per_Å2": 10.5}, {"assignment": "Hf–Cl stretch of Cl on Hf", "at": "Cl121", "coupling_percent": 7, "modes": 1, "harmonic_per_cm": {"r²SCAN+rVV10": 309, "rev-vdW-DF2": 305, "PBEsol": 306}, "harmonic_with_D_per_cm": 308, "bond_Å": {"r²SCAN+rVV10": 2.421, "rev-vdW-DF2": 2.422, "PBEsol": 2.416}, "force_constant_eV_per_Å2": 7.8}], "strongest_left_out_for_their_coupling": ["bend of OH on three Hf", "Hf–O stretch of OH on two Hf", "antisymmetric Hf–O stretch of OH on two Hf", "symmetric Hf–O stretch of OH on two Hf", "skeletal bend at Hf on three Cl and three O", "antisymmetric Hf–O stretch of O on three Hf"], "agreement": "rev-vdW-DF2's wavenumbers lie a mean 2.7% below r²SCAN+rVV10's, and it agrees on the order of 24 of 24 pairs of bands 20 to 200 cm⁻¹ apart. PBEsol's wavenumbers lie a mean 2.7% below r²SCAN+rVV10's, and it agrees on the order of 24 of 24 pairs of bands 20 to 200 cm⁻¹ apart."}, "after_the_step": {"moving_atoms": "Hf₅H₄O₇Cl₂", "modes_given": "18 of 54", "bands": [{"assignment": "O–H stretch of OH on two Hf", "at": "O113 O115", "modes": 2, "harmonic_per_cm": {"r²SCAN+rVV10": 3822, "rev-vdW-DF2": 3697, "PBEsol": 3713}, "range_per_cm": [3813, 3828], "with_anharmonicity_per_cm": 3635, "harmonic_with_D_per_cm": 2782, "bond_Å": {"r²SCAN+rVV10": 0.96, "rev-vdW-DF2": 0.971, "PBEsol": 0.971}, "force_constant_eV_per_Å2": 49.7}, {"assignment": "O–H stretch of hydrogen-bonded OH on two Hf", "at": "O101", "modes": 1, "harmonic_per_cm": {"r²SCAN+rVV10": 3356, "rev-vdW-DF2": 3166, "PBEsol": 3027}, "with_anharmonicity_per_cm": 3108, "harmonic_with_D_per_cm": 2444, "bond_Å": {"r²SCAN+rVV10": 0.985, "rev-vdW-DF2": 0.999, "PBEsol": 1.009}, "force_constant_eV_per_Å2": 38.8, "hydrogen_bond": "1.88 Å from H to O"}, {"assignment": "O–H stretch of hydrogen-bonded OH on two Hf", "at": "O107", "modes": 1, "harmonic_per_cm": {"r²SCAN+rVV10": 3027, "rev-vdW-DF2": 2865, "PBEsol": 2588}, "with_anharmonicity_per_cm": 2703, "harmonic_with_D_per_cm": 2208, "normal_intensity_km_per_mol": {"r²SCAN+rVV10": 1.2, "rev-vdW-DF2": 1.1, "PBEsol": 2.1}, "bond_Å": {"r²SCAN+rVV10": 1.001, "rev-vdW-DF2": 1.015, "PBEsol": 1.034}, "force_constant_eV_per_Å2": 31.9, "hydrogen_bond": "1.66 Å from H to O"}, {"assignment": "bend of OH on two Hf", "at": "O101 O107", "modes": 2, "harmonic_per_cm": {"r²SCAN+rVV10": 1155, "rev-vdW-DF2": 1144, "PBEsol": 1179}, "range_per_cm": [1147, 1167], "harmonic_with_D_per_cm": 835, "normal_intensity_km_per_mol": {"r²SCAN+rVV10": 0.3, "rev-vdW-DF2": 0.3, "PBEsol": 0.2}}, {"assignment": "bend of OH on two Hf", "at": "O107", "modes": 1, "harmonic_per_cm": {"r²SCAN+rVV10": 787, "rev-vdW-DF2": 793, "PBEsol": 868}, "harmonic_with_D_per_cm": 589}, {"assignment": "antisymmetric Hf–O stretch of O on three Hf", "at": "O108 O112", "share_percent": 56, "mixed_with": "bend of OH on two Hf (18%)", "modes": 1, "harmonic_per_cm": {"r²SCAN+rVV10": 756, "rev-vdW-DF2": 733, "PBEsol": 733}, "harmonic_with_D_per_cm": 749, "bond_Å": {"r²SCAN+rVV10": 1.984, "rev-vdW-DF2": 1.994, "PBEsol": 1.986}, "force_constant_eV_per_Å2": 15.1}, {"assignment": "bend of OH on two Hf", "at": "O113 O115", "share_percent": 62, "mixed_with": "antisymmetric Hf–O stretch of O on three Hf (18%)", "modes": 2, "harmonic_per_cm": {"r²SCAN+rVV10": 728, "rev-vdW-DF2": 707, "PBEsol": 687}, "range_per_cm": [726, 741], "by_field_per_cm": {"normal": 740, "in_plane": 727}}, {"assignment": "bend of OH on two Hf", "at": "O101", "share_percent": 61, "mixed_with": "antisymmetric Hf–O stretch of O on three Hf (17%)", "modes": 1, "harmonic_per_cm": {"r²SCAN+rVV10": 661, "rev-vdW-DF2": 670, "PBEsol": 730}}, {"assignment": "antisymmetric Hf–O stretch of O on three Hf", "at": "O103 O108 O112", "share_percent": 56, "modes": 1, "harmonic_per_cm": {"r²SCAN+rVV10": 642, "rev-vdW-DF2": 627, "PBEsol": 623}, "normal_intensity_km_per_mol": {"r²SCAN+rVV10": 0.1, "rev-vdW-DF2": 0.6, "PBEsol": 1.3}, "bond_Å": {"r²SCAN+rVV10": 2.042, "rev-vdW-DF2": 2.051, "PBEsol": 2.043}, "force_constant_eV_per_Å2": 10.9}, {"assignment": "antisymmetric Hf–O stretch of O on three Hf", "at": "O112", "share_percent": 76, "coupling_percent": 6, "modes": 1, "harmonic_per_cm": {"r²SCAN+rVV10": 599, "rev-vdW-DF2": 583, "PBEsol": 586}, "normal_intensity_km_per_mol": {"r²SCAN+rVV10": 1.2, "rev-vdW-DF2": 0.1, "PBEsol": 0.2}, "bond_Å": {"r²SCAN+rVV10": 1.997, "rev-vdW-DF2": 2.006, "PBEsol": 2.0}, "force_constant_eV_per_Å2": 13.5}, {"assignment": "antisymmetric Hf–O stretch of OH on two Hf", "at": "O101 O107", "share_percent": 45, "mixed_with": "symmetric Hf–O stretch of OH on two Hf (17%); Hf–O stretch of OH on two Hf (16%)", "coupling_percent": 7, "modes": 2, "harmonic_per_cm": {"r²SCAN+rVV10": 524, "rev-vdW-DF2": 512, "PBEsol": 510}, "range_per_cm": [515, 525], "harmonic_with_D_per_cm": 497, "bond_Å": {"r²SCAN+rVV10": 2.137, "rev-vdW-DF2": 2.142, "PBEsol": 2.133}, "force_constant_eV_per_Å2": 5.6}, {"assignment": "Hf–O stretch of O on three Hf", "at": "O112", "share_percent": 24, "mixed_with": "antisymmetric Hf–O stretch of OH on two Hf (24%); antisymmetric Hf–O stretch of O on three Hf (22%)", "coupling_percent": 7, "modes": 1, "harmonic_per_cm": {"r²SCAN+rVV10": 450, "rev-vdW-DF2": 437, "PBEsol": 434}, "bond_Å": {"r²SCAN+rVV10": 2.087, "rev-vdW-DF2": 2.095, "PBEsol": 2.092}, "force_constant_eV_per_Å2": 6.6}, {"assignment": "Hf–O stretch of O on three Hf", "at": "O112", "share_percent": 31, "mixed_with": "antisymmetric Hf–O stretch of O on three Hf (17%)", "coupling_percent": 7, "modes": 1, "harmonic_per_cm": {"r²SCAN+rVV10": 412, "rev-vdW-DF2": 399, "PBEsol": 397}, "normal_intensity_km_per_mol": {"r²SCAN+rVV10": 0.1, "rev-vdW-DF2": 0.1, "PBEsol": 0.2}, "bond_Å": {"r²SCAN+rVV10": 2.157, "rev-vdW-DF2": 2.165, "PBEsol": 2.156}, "force_constant_eV_per_Å2": 3.8}, {"assignment": "Hf–Cl stretch of Cl on Hf", "at": "Cl123", "share_percent": 75, "coupling_percent": 4, "modes": 1, "harmonic_per_cm": {"r²SCAN+rVV10": 369, "rev-vdW-DF2": 361, "PBEsol": 366}, "harmonic_with_D_per_cm": 366, "bond_Å": {"r²SCAN+rVV10": 2.359, "rev-vdW-DF2": 2.367, "PBEsol": 2.353}, "force_constant_eV_per_Å2": 13.2}], "strongest_left_out_for_their_coupling": ["Hf–O stretch of OH on two Hf", "antisymmetric Hf–O stretch of O on three Hf", "antisymmetric Hf–O stretch of OH on two Hf", "Hf–O stretch of O on three Hf", "bend of OH on two Hf"], "agreement": "rev-vdW-DF2's wavenumbers lie a mean 2.5% below r²SCAN+rVV10's, and it agrees on the order of 26 of 26 pairs of bands 20 to 200 cm⁻¹ apart. PBEsol's wavenumbers lie a mean 2.1% below r²SCAN+rVV10's, and it agrees on the order of 25 of 26 pairs of bands 20 to 200 cm⁻¹ apart."}, "difference_spectrum": {"about": "r²SCAN+rVV10's harmonic spectrum of the moving groups alone, after the step less before, for a field along the normal, with Gaussian lines 20 cm⁻¹ wide at half height. These are its largest peaks above 950 cm⁻¹ that come from the bands given, each as the km/mol of one line of the same height. A band that only shifts makes a loss beside a gain, though one of the two can be too low or too weak to be listed. Gases aren't included. Nor are any groups that were held, whose intensities can change by as much or more, as an adsorbate screens or turns them.", "peaks": [{"per_cm": 3823, "mostly": "O–H stretch of OH on two Hf"}, {"per_cm": 3805, "mostly": "O–H stretch of OH on two Hf"}, {"per_cm": 3731, "mostly": "O–H stretch of weakly hydrogen-bonded OH on two Hf"}, {"per_cm": 3553, "mostly": "O–H stretch of hydrogen-bonded OH on two Hf"}, {"per_cm": 3356, "mostly": "O–H stretch of hydrogen-bonded OH on two Hf"}, {"per_cm": 3027, "gain": 1.2, "mostly": "O–H stretch of hydrogen-bonded OH on two Hf"}], "held_groups": "By PBEsol's forces in fields of ±0.1 V/Å, and with each bond as a local mode, the held bonds' stretches' summed normal intensity goes from 40 to 38 km/mol for 2 O–H."}, "run_times": ["r²SCAN+rVV10 relaxation in VASP, after a rough warm-up in PBEsol, 2 runs (121 to 123 atoms): 1,386 to 1,632 s each on 32 vCPUs (AMD EPYC).", "r²SCAN+rVV10 force constants and dipole derivatives by finite differences in VASP, after a rough warm-up in PBEsol, 18 runs (121 to 123 atoms): 1,782 to 9,521 s each on 32 vCPUs (AMD EPYC, Intel Xeon).", "rev-vdW-DF2 relaxation in VASP, after a rough warm-up in PBEsol, 2 runs (121 to 123 atoms): 1,998 to 2,449 s each on 16 vCPUs (AMD EPYC).", "rev-vdW-DF2 force constants and dipole derivatives by finite differences in VASP, after a rough warm-up in PBEsol, 16 runs (121 to 123 atoms): 1,377 to 15,638 s each on 16 vCPUs (AMD EPYC, Intel Xeon).", "PBEsol relaxation in VASP, after a rough warm-up in PBEsol, 2 runs (121 to 123 atoms): 1,390 to 2,956 s each on 16 vCPUs (AMD EPYC, Intel Xeon).", "PBEsol force constants and dipole derivatives by finite differences in VASP, after a rough warm-up in PBEsol, 16 runs (121 to 123 atoms): 1,163 to 7,849 s each on 16 vCPUs (AMD EPYC, Intel Xeon).", "PBEsol Born charges by perturbation theory in VASP, after a rough warm-up in PBEsol, 2 runs (121 to 123 atoms): 6,764 to 10,115 s each on 16 vCPUs (AMD EPYC, Intel Xeon).", "PBEsol forces in two fields along the normal in VASP, after a rough warm-up in PBEsol, 2 runs (121 to 123 atoms): 625 to 626 s each on 16 vCPUs (AMD EPYC)."]}